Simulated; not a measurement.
{"formula": "Rb2LiIrCl6", "space_group": "P-3m1", "property": "refractive index and optical absorption", "method": {"name": "r²SCAN+rVV10 by independent particles, moved to HSE06's gap, without excitons, local fields, phonons or spin–orbit coupling", "program": "dft", "known_error": "In our tests on 54 crystals with direct gaps over 1.2 eV, it missed the refractive index measured below the gap by 3% on average, while Abbe numbers were about a quarter too high, and absorption near the edge was often only half the measured."}, "notes": ["If p, d or f levels of Ir form a band edge, spin–orbit coupling mixes them, which can brighten a weak or forbidden transition, though not one that parity forbids, and can shrink the spread between polarisations.", "If this gap lies between the filled and the empty d levels of Ir, excitations within that shell can absorb light far below it.", "The onsets share the error of HSE06's gap. We have no test on such crystals, and in our tests on nine compounds of Pd, Pt or Ir without moments, none an oxide, fluoride or chloride, HSE06 missed the measured gap by 0.3 eV on average, either way.", "The remaining notes are on the crystal's structure and ground state.", "In our tests on compounds of Rh, Ir, Pd, Pt or Au with oxygen or a halogen, the gap in r²SCAN+rVV10 was typically 30 to 50% narrower than HSE06's, which may itself be too wide.", "With spin–orbit coupling a gap in r²SCAN+rVV10 is usually too narrow, so it needn't be nearer the real one than the gap without."], "caution": "Some of these results are doubtful; see the notes after them.", "structure": {"cell": {"a": 6.902, "c": 5.931}, "sites": [["Rb", "2d", "1/3", "2/3", 0.2648], ["Li", "1a", 0, 0, 0], ["Ir", "1b", 0, 0, 0.5], ["Cl", "6i", 0.1609, 0.8391, 0.731]], "relaxed_in": "r²SCAN+rVV10", "starting_structure": "a calculated one, made by putting other elements into a structure from the Materials Project or the Crystallography Open Database and relaxing it with the learned potential PET-OMat"}, "values": {"refractive_index_at_long_wavelengths": 1.81, "electronic_permittivity": 3.28, "refractive_index_at_589_nm": 1.85, "refractive_index_at_589_nm_by_polarisation": {"across c": 1.84, "along c": 1.85}, "birefringence_at_long_wavelengths": 0.006, "birefringence_at_589_nm": 0.006, "abbe_number": 33, "onset_of_direct_absorption_at_1_per_μm_eV": 3.76, "onset_above_band_gap_eV": 0.31, "onset_of_direct_absorption_at_10_per_μm_eV": 5.49, "direct_absorption_at_589_nm_per_μm": 0, "efficiency_of_an_ideal_solar_cell_0.5_μm_thick_by_direct_absorption_percent": 0.5}, "ground_state": {"method": "r²SCAN+rVV10", "program": "dft", "energy_above_hull_meV_per_atom": 0, "magnetic_order": "none"}, "notes_on_the_results": {"notes": ["Every transition is moved up by 1.19 eV, which makes the least direct gap 3.48 eV, as in HSE06. The band gap in HSE06 is 3.45 eV, and without phonons nothing is absorbed between the two.", "The transition across r²SCAN+rVV10's least direct gap, at L, is forbidden or nearly so: its Kane energy 2|p|²/m is under 0.01 eV. The first transition at that point whose mean Kane energy is 1 eV or more lies 2.53 eV higher.", "Some polarisation reaches 1 per μm at 3.73 eV, and at 3.81 eV all of them do, a spread of 0.08 eV. By axis, it is first reached at 3.81 eV across c and 3.73 eV along c.", "Up to 10 eV, the mean ε₂, smoothed by 0.1 eV, has peaks of 0.23 at 4.0 eV, 4.4 at 6.1 eV and 4.9 at 7.7 eV.", "Spin–orbit coupling, which is left out, narrows the least direct gap by 0.12 eV, and may move the onsets by as much."]}, "run_times": {"this_property": ["HSE06 single point with band energies (10 atoms, 48 k-points, bands at 2 k-points): 25 s on 16 vCPUs (Intel Xeon).", "r²SCAN+rVV10 single point with independent-particle optics (10 atoms, 80 k-points, 91 bands, k·p interpolation between the k-points): 37 s on 4 vCPUs (Intel Xeon).", "r²SCAN+rVV10 single point with independent-particle optics (10 atoms, 80 k-points, 1 k-point for the optics, 23 empty bands): 21 s on 4 vCPUs (Intel Xeon).", "Together these used 11 vCPU-minutes."]}}